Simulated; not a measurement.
{"formula": "C20H28Cl2CoN8O12", "space_group": "P-1", "property": "band gap", "method": {"name": "HSE06, without phonons or spin–orbit coupling", "program": "dft", "known_error": "In our tests on 44 magnetic insulators of 3d metals, HSE06 missed the measured gap, mostly an edge of absorption, by 0.7 eV on average, and was usually too wide."}, "notes": ["Excitations within a partly filled d shell can absorb light far below this gap.", "Coordinates of k are in the reciprocal axes of the conventional cell.", "The remaining notes are on the crystal's structure and ground state.", "r²SCAN+rVV10 can choose the wrong magnetic order, or give one to a crystal that really has none."], "caution": "The crystal's structure or ground state is in some doubt; see the notes after the results.", "values": {"band_gap_eV": 4.21, "gap_type": "direct", "valence_top_at": "zone-boundary point k = (0, 0.5, 0)", "conduction_bottom_at": "zone-boundary point k = (0, 0.5, 0)", "least_direct_gap_eV": 4.21}, "structure": {"cell": {"a": 8.115, "b": 8.374, "c": 10.515, "alpha": 79.39, "beta": 90.85, "gamma": 76.49}, "sites": [["Co", "1a", 0, 0, 0], ["C", "2i", -0.0009, 0.7254, 0.3727], ["C", "2i", 0.0531, 0.207, 0.755], ["C", "2i", 0.1523, 0.6339, 0.9588], ["C", "2i", 0.1971, 0.2073, 0.8383], ["C", "2i", 0.1956, 0.8872, 0.5792], ["C", "2i", 0.2498, 0.7402, 0.5096], ["C", "2i", 0.3322, 0.2754, 0.7965], ["C", "2i", 0.3075, 0.1387, 0.0509], ["C", "2i", 0.4574, 0.2755, 0.8879], ["C", "2i", 0.4425, 0.2099, 1.0173], ["O", "2i", 0.1028, 0.3233, 0.3247], ["O", "2i", 0.1492, 0.8081, 0.9255], ["O", "2i", 0.3004, 0.3758, 0.4702], ["O", "2i", 0.2881, 0.8528, 0.7004], ["O", "2i", 0.3285, 0.4419, 0.2441], ["O", "2i", 0.385, 0.1581, 0.3522], ["N", "2i", 0.0663, 0.872, 0.1931], ["N", "2i", 0.1464, 0.7689, 0.3896], ["N", "2i", 0.1881, 0.1354, 0.9632], ["N", "2i", 0.1871, 0.8583, 0.2807], ["H", "2i", 0.0556, 0.3451, 0.5505], ["H", "2i", 0.0647, 0.6017, 0.8934], ["H", "2i", 0.0619, 0.9031, 0.5998], ["H", "2i", 0.116, 0.6082, 0.0582], ["H", "2i", 0.1953, 0.8308, 0.8394], ["H", "2i", 0.2147, 1.0017, 0.5183], ["H", "2i", 0.2808, 0.5594, 0.9535], ["H", "2i", 0.2325, 0.6257, 0.57], ["H", "2i", 0.3385, 0.3258, 0.6947], ["H", "2i", 0.2943, 0.0811, 0.1501], ["H", "2i", 0.3822, 0.7227, 0.4853], ["H", "2i", 0.4078, 0.8496, 0.6855], ["H", "2i", 0.4647, 0.7885, 0.9086], ["H", "2i", 0.4359, 0.6723, 0.142], ["Cl", "2i", 0.2783, 0.3267, 0.3468]], "relaxed_in": "r²SCAN+rVV10", "starting_structure": "a measured one from the Crystallography Open Database"}, "ground_state": {"method": "r²SCAN+rVV10", "program": "dft", "energy_above_hull_meV_per_atom": 480, "band_gap_eV": 2.02, "magnetic_order": "ferromagnetic", "kind_of_order_is_decided_in_this_method": false}, "notes_on_the_results": {"notes": ["Both edges belong to the majority spin.", "The valence bands are as high at the zone-boundary point k = (0, 0, 0.5), to within 0.01 eV.", "The remaining notes are on the crystal's structure and ground state.", "Its volume ends 8% smaller than in the measured structure from which it began. The calculation leaves out thermal and zero-point expansion.", "The magnetic order is undecided, since the lowest states are too close to rank with confidence. The spins lie 8.1 Å or more apart and hardly couple, so they would be paramagnetic at all but the lowest temperatures.", "With one of its ions in another spin state, the crystal lies about as low, and the real one may be in that state."]}, "run_times": {"this_property": ["HSE06 single point with band energies (71 atoms, 12 k-points, bands at 7 k-points, spin-polarised): 1.7 min on 32 vCPUs (Intel Xeon)."]}}